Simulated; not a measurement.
{"material": "amorphous Hf₅₇Mg₄₃ oxide", "nominal_atomic_percent": {"Hf": 22.18, "Mg": 16.73, "O": 61.09}, "how_its_cells_were_made": "The learned potential PET-MAD-S 1.6 cooled 6 melts of about 99 atoms (starting temperature 4100 to 4400 K) at 90 to 97 K/ps, with its pressure corrected to DFT's, to 45% of their starting temperature, and then to 300 K in a few ps. VASP, in r²SCAN+rVV10 without spin, then relaxed each glass's atoms and volume at 0 K. Springs kept the hot anions from pairing. So fast a quench leaves more disorder than a real glass has, and the composition may really crystallise or unmix.", "cell": "Number 4 of 6. One cell's values scatter about the glass's.", "atoms_in_the_cell": {"Hf": 22, "Mg": 17, "O": 61}, "structure": {"method": "A learned potential's quench, last relaxed in r²SCAN+rVV10 by our DFT code.", "cubic_cell_side_angstrom": 10.686, "positions_angstrom": {"Hf": [[0.23, 6.16, 0.86], [0.16, 3.24, 6.21], [9.1, 6.49, 7.3], [1.69, 4.5, 3.22], [8.26, 2.01, 4.84], [8.98, 5.37, 3.67], [4.16, 5.98, 1.71], [4.63, 8.33, 9.94], [9.65, 1.02, 9.68], [4.77, 2.64, 3.68], [5.92, 7.67, 6.84], [1.78, 1.7, 1.64], [3.32, 7.63, 4.69], [6.69, 7.44, 3.35], [10.53, 8.04, 3.89], [7.64, 6.03, 0.04], [7.02, 2.82, 8.8], [3.86, 10.34, 7.17], [7.3, 9.62, 9.15], [5.68, 10.14, 4.21], [6.23, 4.44, 5.93], [4.06, 0.79, 10.15]], "Mg": [[10.09, 0.47, 2.63], [8.4, 9.57, 5.96], [0.57, 0.67, 7.22], [9.96, 4.05, 9.06], [8.62, 8.79, 1.49], [4.7, 5.23, 8.71], [2.21, 8.97, 1.62], [3.1, 5.2, 5.95], [3.55, 2.9, 7.16], [0.93, 8.54, 6.77], [2.22, 0.89, 4.85], [5.14, 3.54, 0.43], [10.59, 8.5, 9.72], [6.71, 0.3, 1.33], [1.33, 5.9, 7.99], [9.35, 3.0, 1.4], [2.43, 4.33, 10.24]], "O": [[7.76, 3.19, 6.81], [6.57, 4.46, 10.04], [4.16, 5.19, 10.55], [5.45, 0.94, 2.77], [4.47, 8.94, 5.8], [0.08, 7.43, 8.1], [10.22, 9.13, 5.5], [9.93, 1.37, 5.81], [5.83, 1.9, 10.34], [6.9, 8.44, 5.15], [8.67, 5.56, 9.05], [8.6, 1.7, 2.83], [3.36, 9.7, 9.09], [9.57, 6.52, 5.27], [4.31, 3.68, 5.43], [7.25, 0.3, 5.19], [8.1, 8.45, 7.64], [10.63, 1.22, 0.76], [0.53, 3.42, 1.97], [6.2, 6.45, 1.61], [4.24, 0.74, 5.13], [10.18, 9.31, 2.46], [4.83, 6.29, 5.77], [7.11, 6.04, 6.95], [1.09, 7.86, 0.44], [10.43, 4.86, 7.3], [7.01, 9.42, 2.58], [1.44, 4.42, 5.17], [2.12, 7.02, 6.22], [10.55, 10.2, 8.71], [2.0, 10.14, 6.5], [4.8, 8.3, 3.4], [5.45, 3.72, 7.76], [5.7, 9.52, 7.91], [0.69, 5.1, 9.9], [5.6, 10.07, 10.53], [4.92, 4.03, 2.27], [2.77, 2.71, 3.2], [1.86, 8.4, 3.57], [2.17, 5.37, 1.38], [1.83, 2.1, 6.38], [8.66, 7.35, 2.96], [7.08, 5.61, 4.24], [8.9, 5.01, 1.5], [2.86, 4.64, 7.97], [6.69, 7.76, 9.97], [2.82, 0.06, 0.94], [4.04, 1.36, 8.2], [3.75, 7.81, 0.91], [7.81, 0.84, 8.57], [10.6, 2.27, 8.32], [6.6, 3.08, 4.44], [9.55, 3.69, 4.6], [8.38, 10.28, 0.13], [3.11, 2.55, 0.14], [4.59, 7.12, 8.35], [0.24, 6.07, 3.0], [9.27, 7.39, 0.2], [1.22, 0.66, 3.22], [3.27, 5.87, 3.64], [8.72, 2.85, 10.13]]}}, "density": {"method": "The volume that VASP's r²SCAN+rVV10 gave after the learned potential's quench.", "known_error": "It was 4% from the measured density (root mean square) in 45 oxide glasses and dense films.", "g_per_cm3": 7.23}, "thermal_conductivity": {"method": "Calculated by the harmonic theory of Allen and Feldman, in r²SCAN+rVV10 without spin, by our plane-wave PAW DFT code. That relaxed the cell's atoms again at its volume, to 0.003 eV/Å, and found its force constants by perturbation theory, at 500 eV and Γ. They were interpolated to 4×4×4 wavevectors, with the long-ranged forces of the Born charges. A mode's diffusivity sums its couplings to the others by the heat flux, and we gave that sum's delta function a Gaussian's standard deviation of 1.2 meV, which is four spacings of the lower half of the modes. The modes have Bose–Einstein statistics, and the structure is frozen at every temperature. Anharmonicity, the long free paths of sound waves, any electrons' heat and a film's interfaces are left out.", "known_error": "It usually reads low, and it failed its check on films. For about 55 bulk oxide glasses at room temperature, it gave a median 0.8 of the measured value, and 0.65 to 1.1 for eight in ten. About a quarter of those were measured as diffusivities, which we multiplied by our own heat capacities. For 19 oxide and nitride films the median was 0.8 too, but that range was 0.5 to 1.6, and it predicted the changes between one laboratory's films no better than assuming none. In–Zn and In–Ga–Zn oxides read 0.45 to 0.75, and no oxide of Hf or Zr could be checked. Other temperatures are nearly unchecked, and the cold values can be much lower still, as Si₃N₄'s was at 100 K.", "at_300_k_w_per_m_k": 0.86, "along_x_y_and_z_at_300_k_w_per_m_k": [0.837, 0.899, 0.844], "by_temperature_w_per_m_k": {"100 K": 0.392, "150 K": 0.567, "200 K": 0.699, "250 K": 0.794, "300 K": 0.86, "400 K": 0.941, "500 K": 0.986, "600 K": 1.01}}, "dielectric_response": {"method": "Perturbation theory in r²SCAN+rVV10 by our DFT code, on a shifted 2×2×2 mesh, with the ions' part from the harmonic modes at Γ. One soft mode can dominate that part in a cell.", "known_error": "These weren't themselves checked against measurements. In 356 oxide cells both constants were a median 2% above those of a method in VASP, whose static constant erred by about 25% against measured oxides. That one was 1.6 to 1.8 times too high for five of nine films with much La or Zr, and only 0.4 to 0.6 of the four highest measured constants, those of Nb₂O₅, SrTa₂O₆, LaLuO₃ and a bismuth borate.", "electronic_dielectric_constant": 3.78, "static_dielectric_constant": 16.0, "mean_born_charges_e": {"Hf": 4.77, "Mg": 2.11, "O": -2.31}}, "run_times": ["r²SCAN+rVV10 relaxation, perturbation theory with a field and Allen–Feldman sums in our DFT code (100 atoms): 770 s on 16 vCPUs (AMD EPYC)."]}